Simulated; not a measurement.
{"step": "HCN* → CH* + N*", "covered_by": "N*, 3 in the cell, or 2.0 a nm²", "face": "NbSi₂(10-12)", "about": "Part of a network of reactions for the thermal atomic layer deposition of NbSi2 on itself. The slab was cut from the crystal at rev-vdW-DF2's lattice (a = 4.810, c = 6.607 Å), and is 7.6 Å thick, with its lowest 52% of atoms held and Si outermost. In rev-vdW-DF2 it had the lowest surface energy, by only 1 to 3%, of 24 endings of 6 low-index faces that aren't polar, each in its smallest cell, at chemical potentials midway between those of the film's equilibria with its two neighbouring solids. In rev-vdW-DF2's tests of this slab with Cl, CO and an adatom, a finer k-mesh than the energies' moved an energy of adsorption by up to 0.006 eV (0.5%), a wider cell (where the site was the same) by 0.01 eV (1.0%), and more held layers by 0.03 eV (2.5%), where the percentages are of those energies' mean size.", "method": "Plane-wave PAW DFT in our DFT code. rev-vdW-DF2 made the structures and vibrations, from starts that learned potentials proposed, and r²SCAN+rVV10, optB88-vdW and RPBE are single points on those structures. optB88-vdW is close kin to rev-vdW-DF2, so their agreement shows little. RPBE has no dispersion, so it binds large fragments too weakly, to the slab and to each other. A star marks what is adsorbed. Energies are electronic, with no zero-point energy unless they say so. PET-MAD ran with D3 dispersion. The slab is Nb27Si60, with its lowest 45 atoms held, in a cell of 1.53 nm² by 22.5 Å, with a dipole correction. Its k-mesh is 2×2 shifted for structures and 3×3 shifted for energies, which are extrapolated from a Gaussian smearing of 0.2 eV. Each energy had a search for lower electronic states. rev-vdW-DF2's also tested for a magnet, and the other methods have spin only where it found one. In a bond or a structure the slab's atoms are marked (s) and the layer's (l), and z is from the slab's highest atom under the layer alone. Atoms count as bonded within 1.22 times the sum of their covalent radii plus 0.1 Å, and hollows of different stacking aren't told apart. Wavenumbers are with the slab held still, so by the reduced mass the stretch of a bond to one of its atoms is too low, by up to about half where that atom is much the lighter. The layer is held still too, so the stretch of a heavy atom's bond to one of its light atoms can be several times too low. The layer's copies are spectators, and whatever the equation names is added to them. Every structure has that same count, which stay whole on the slab but are arranged anew, and its energy is taken against the layer alone, as its own search arranged it, which needn't be the lowest way. What is added can squeeze the spectators into the rest of a small cell, which can cost more than on a wide face at this coverage. Only a metal atom that is added, bare or in a complex, may bond to spectators, and not if one of its ligands is their like. Any other bond to one counts as another species, and so as another step. Whether such a layer would form, or last at a process's temperature, isn't tested here. Each reactant and product is at its lowest found, in a cell of its own with the whole layer.", "the_layer_alone_in_rev-vdW-DF2": {"copies_by_their_bonds": {"N to 2 Nb and 1 Si": 2, "N to 1 Nb and 2 Si": 1}, "it_rebuilds_the_face": "It moves atoms of the slab by up to about 1.1 Å."}, "search": "The learned potential PET-MAD began 18 scans and 40 guesses with the bonds half made, tried tops in 112 further arrangements of the spectators, and refined the lowest. A further search put DFT's top on the clean face among the spectators. DFT tried only the lowest few paths, and a lower one may exist. Moves between sites, of the spectators too, are taken to be faster than the step.", "known_errors": ["Against 15 barriers of small molecules on Ru, Rh, Ir and NiAl, derived from measurements (three are those of functionals that match molecular beams, one of them RPBE), the mean absolute error was 0.41 eV (46% of the mean size) in rev-vdW-DF2, 0.50 (55%) in r²SCAN+rVV10, 0.35 (39%) in optB88-vdW and 0.16 (18%) in RPBE. On average rev-vdW-DF2 put the 7 from the gas 0.56 eV (77%) too low, the 5 splittings on the surface 0.29 eV (31%) too low and the 3 recombinations 0.28 eV (22%) too high. In rev-vdW-DF2, 29 differences between them of over 0.2 eV (0.87 on average) were 58% off, and 86% had the right sign. So rev-vdW-DF2 missed our pass mark (0.2 eV and 25%, with differences under 50% off and 85% right in sign). RPBE met it. Trends between faces are barely tested. No measured case had a halogen, a precursor or a large ligand, or was on Mo or a silicide.", "That check is of clean faces. Among spectators only two values were checked, water's binding among O on Ru and CO's barrier to burning among O on Rh (with 0.44 of a layer, against the measured 0.5), and the mean absolute error was 0.18 eV (20% of the mean size) in rev-vdW-DF2, 0.33 (37%) in r²SCAN+rVV10, 0.18 (21%) in optB88-vdW and 0.27 (30%) in RPBE. These are too few for a pass.", "A lower arrangement may exist. A fragment that is no step's reactant has seldom had such a start.", "Of 161 random states and tops on covered faces, a search twice as long from another seed found one lower by over 0.1 eV for 29 (18%), by 1.12 eV at most, and only a higher one for 25. It found one for 1 of the 2 that had none.", "In 14 random cases with no spin in the narrower cells, VASP's r²SCAN+rVV10 gave the saddles' heights over their two ends within 0.008 eV of this program's on average (1.0% of their mean size), and 0.04 eV at worst."], "outcome": "The top is a saddle that was converged on DFT's forces, with a negative curvature along its mode. DFT relaxations from its two sides gave the structures before and after it. Those could stop at 0.05 eV/Å, so either may be a shelf and no true minimum.", "top_above_the_reactants_eV": {"covered": {"rev-vdW-DF2": 1.02, "r²SCAN+rVV10": 0.97, "optB88-vdW": 1.0, "RPBE": 0.98, "range": "0.05 eV, 5% of their mean size (0.05 eV without RPBE)"}, "clean": {"rev-vdW-DF2": 0.93, "r²SCAN+rVV10": 1.04, "optB88-vdW": 0.93, "RPBE": 0.95}}, "top_above_the_free_molecule_eV": {"covered": {"rev-vdW-DF2": -1.09, "r²SCAN+rVV10": -1.17, "optB88-vdW": -1.09, "RPBE": -0.23, "range": "0.94 eV, 105% of their mean size (0.08 eV without RPBE)", "signs": "agree"}, "clean": {"rev-vdW-DF2": -1.25, "r²SCAN+rVV10": -1.26, "optB88-vdW": -1.19, "RPBE": -0.42}}, "top_above_the_products_eV": {"covered": {"rev-vdW-DF2": 1.72, "r²SCAN+rVV10": 1.9, "optB88-vdW": 1.76, "RPBE": 1.72, "range": "0.18 eV, 10% of their mean size (0.18 eV without RPBE)"}, "clean": {"rev-vdW-DF2": 1.63, "r²SCAN+rVV10": 1.8, "optB88-vdW": 1.72, "RPBE": 1.6}}, "reaction_energy_eV": {"covered": {"rev-vdW-DF2": -0.7, "r²SCAN+rVV10": -0.93, "optB88-vdW": -0.76, "RPBE": -0.74, "range": "0.23 eV, 29% of their mean size (0.23 eV without RPBE)", "signs": "agree"}, "clean": {"rev-vdW-DF2": -0.7, "r²SCAN+rVV10": -0.76, "optB88-vdW": -0.79, "RPBE": -0.65}}, "rise_of_the_top_from_the_clean_face_eV": {"rev-vdW-DF2": 0.16, "r²SCAN+rVV10": 0.1, "optB88-vdW": 0.11, "RPBE": 0.19, "range": "0.09 eV, 64% of their mean size (0.06 eV without RPBE)", "signs": "agree"}, "rates": {"about": "By transition-state theory, at kT/h over the highest in free energy of the top and the two sides, with no tunnelling, diffusion or count of equivalent paths. Where two fragments meet, a constant is per site, and is to be multiplied by both coverages. The adsorbate's atoms vibrate harmonically on a rigid slab, with imaginary modes and those under 50 cm⁻¹ raised to that, which understates the entropy of what is loosely bound. They leave out the layer's own vibrations and the entropy of its arrangements.", "°C": [200, 300, 400], "forward": {"rev-vdW-DF2_zero_point_change_to_the_top_eV": -0.06, "rev-vdW-DF2_prefactor_over_the_top_at_300_°C_per_s": "8.9e+12", "log10_rate_constant_per_s": {"rev-vdW-DF2": [2.7, 4.6, 5.8], "r²SCAN+rVV10": [3.2, 5.0, 6.2], "optB88-vdW": [3.0, 4.7, 6.0], "RPBE": [3.2, 4.9, 6.2], "range": [0.5, 0.4, 0.4], "range_without_RPBE": [0.5, 0.4, 0.4]}}, "backward": {"rev-vdW-DF2_zero_point_change_to_the_top_eV": -0.03, "rev-vdW-DF2_prefactor_over_the_top_at_300_°C_per_s": "8.3e+12", "log10_rate_constant_per_s": {"rev-vdW-DF2": [-5.1, -1.9, 0.3], "r²SCAN+rVV10": [-7.1, -3.6, -1.1], "optB88-vdW": [-5.5, -2.3, 0.0], "RPBE": [-5.1, -1.9, 0.3], "range": [2.0, 1.7, 1.4], "range_without_RPBE": [2.0, 1.7, 1.4]}}, "from_the_gas": {"about": "Of an ideal gas that is trapped at every collision, and then either leaves or takes this step, on 15 sites a nm². It assumes a free way to where the path begins, which may be a ready hole in the layer, so the real chance may be orders of magnitude lower.", "collisions_per_site_and_s_at_10_Pa": [16000.0, 14000.0, 13000.0], "log10_chance_per_collision_if_the_way_in_is_free": {"rev-vdW-DF2": [0.0, 0.0, 0.0], "r²SCAN+rVV10": [0.0, 0.0, 0.0], "optB88-vdW": [0.0, 0.0, 0.0], "RPBE": [-2.1, -2.5, -2.7], "range": [2.1, 2.5, 2.7], "range_without_RPBE": [0.0, 0.0, 0.0]}}}, "in_rev-vdW-DF2": {"apart": {"HCN*": "C to 1 Nb and 1 Si; N to 1 Nb and 2 Si", "CH*": "C to 1 Nb and 2 Si", "N*": "N to 1 Nb and 2 Si"}, "along_the_path": {"before": {"eV_against_the_top_on_the_structures_mesh": -0.92, "parting_C1–N3_Å": 1.41, "bonded": "C to 1 Nb and 1 Si; N to 1 Nb and 2 Si"}, "top": {"eV_against_the_top_on_the_structures_mesh": 0.0, "parting_C1–N3_Å": 1.97, "bonded": "C to 1 Nb and 1 Si; N to 1 Nb and 2 Si"}, "after": {"eV_against_the_top_on_the_structures_mesh": -0.99, "parting_C1–N3_Å": 2.84, "bonded": "C to 2 Nb and 1 Si; N to 1 Nb and 2 Si"}}, "at_the_top": {"bonds_to_the_slab_Å": {"C1–Si(s)": [1.82], "C1–Nb(s)": [2.17], "N3–Si(s)": [1.74, 1.78], "N3–Nb(s)": [2.29]}, "own_bonds_Å": {"C1–H2": 1.09}, "bader_charge_e": -2.82, "bader_charges_e": {"C1": -1.07, "H2": 0.08, "N3": -1.84}, "work_function_eV": {"the_layer_alone": 4.89, "with_it": 4.87}, "wavenumbers_cm-1": "460i 353 452 480 600 687 722 913 3093", "to_the_nearest_spectators_Å": ["N3–N(l) 2.95", "C1–N(l) 5.08", "N3–N(l) 5.77"], "structure_Å": "C1 0.00 0.00 -0.02; H2 0.32 0.44 0.93; N3 -1.84 0.72 -0.04; Nb(s) -0.55 0.87 -1.93; Si(s) 0.22 -1.73 -0.52; Si(s) -3.09 -0.11 -0.92; Si(s) -2.01 2.48 -0.24; N(l) -3.88 -1.41 -0.13; N(l) 3.85 3.27 -0.53; N(l) -7.40 2.22 -0.07"}}, "doubts": ["The barrier to getting through the layer from the gas has no estimate here, and may be what limits this step."], "notes_on_the_results": {"doubts": ["HCN*, with the layer, moves an atom of the slab by about 1.06 Å, so it doesn't simply lie on the face as that was cut.", "CH*, with the layer, moves an atom of the slab by about 1.12 Å, so it doesn't simply lie on the face as that was cut.", "N*, with the layer, moves an atom of the slab by about 1.07 Å, so it doesn't simply lie on the face as that was cut.", "N* on the clean face moves an atom of the slab by 0.78 Å, so it doesn't simply lie on the face as that was cut.", "The top, with the layer, moves an atom of the slab by about 1.05 Å, so it doesn't simply lie on the face as that was cut."]}, "run_times": ["a search for a fragment's layers with the learned potential PET-MAD (111 atoms): 4,624 s on 16 vCPUs (AMD EPYC).", "anneals by molecular dynamics, and relaxations with a learned potential, and not DFT (90 atoms): 107 s on one shared H100.", "relaxations with a learned potential, and not DFT (90 atoms): 2 s on one shared H100.", "rev-vdW-DF2 relaxation of a slab in our DFT code, 5 runs (90 atoms): 69 to 128 s each on 16 vCPUs (AMD EPYC).", "rev-vdW-DF2 single point on a slab in our DFT code, with a search for lower electronic states, 3 runs (90 to 93 atoms): 47 to 714 s each on 16 vCPUs (AMD EPYC, Intel Xeon).", "a search for a fragment's poses with the learned potential PET-MAD (90 atoms): 208 s on 16 vCPUs (Intel Xeon).", "a search for a step's saddles with the learned potential PET-MAD, 3 runs (90 to 93 atoms): 336 to 1,007 s each on 16 vCPUs (AMD EPYC).", "a search for a fragment's poses among spectators with the learned potential PET-MAD (93 atoms): 455 s on 16 vCPUs (AMD EPYC).", "rev-vdW-DF2 search for a saddle and its ends in our DFT code, with the learned potential PET-MAD choosing the steps, 2 runs (93 atoms): 373 to 468 s each on 16 vCPUs (AMD EPYC).", "r²SCAN+rVV10 single point on a slab in our DFT code, with a search for lower electronic states, 2 runs (90 to 93 atoms): 171 to 381 s each on 16 vCPUs (AMD EPYC, Intel Xeon).", "optB88-vdW single point on a slab in our DFT code, with a search for lower electronic states, 2 runs (90 to 93 atoms): 53 to 59 s each on 16 vCPUs (AMD EPYC).", "RPBE single point on a slab in our DFT code, with a search for lower electronic states, 2 runs (90 to 93 atoms): 42 to 43 s each on 16 vCPUs (AMD EPYC).", "rev-vdW-DF2 force constants of an adsorbate by finite differences in our DFT code (93 atoms): 449 s on 16 vCPUs (AMD EPYC)."]}